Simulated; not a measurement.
{"formula": "NiSbTe", "space_group": "Pmn2_1", "property": "orbital make-up of the electronic states", "method": {"name": "r²SCAN, with Löwdin's projections of the states", "program": "our DFT code", "known_error": "In our tests on 61 crystals, our DFT code and VASP agreed within 0.05 eV on a centre and 1 point on a share nine times in ten, but another choice of orbitals often changes a share by 10 to 60% of itself, and typically moves a centre by 0.1 eV, or by 0.3 for an early metal's d and 0.7 for a metal's p."}, "notes": ["Our DFT code projects the states on free atoms' orbitals, made orthogonal by Löwdin's method, and our own script averages over energy, so counts and shares are approximate.", "A shell's centre is the mean energy of the middle 80% of its filled states, over all its element's atoms, and its marks are the means around their 10% and 90% points. Its count includes its share of the bonds, so a formally empty shell has one too.", "Energies are from the Fermi level, and states are counted down to −12 eV, or −17 for Sb 5s, Sb 5p, Te 5s and Te 5p. A shell may have gaps between its marks, so its centre is a mean and needn't be a level. Weight in a distant band can pull a mark far out, and the centre too.", "Densities of states are of both spins, and are converged to about 5%, except beside narrow peaks and in dips. Those at the Fermi level are averaged over about 0.1 eV, so beside a steep edge they take in its tail.", "The rest of the states lies in shells that aren't named, such as most elements' outer s, or in no orbital, as between the atoms. Most metals' empty p shells aren't projected on, so their neighbours' counts and shares take in part of that weight.", "These states are calculated without spin–orbit coupling, which would split Sb 5p and Te 5p."], "structure": {"cell": {"a": 3.943, "b": 5.297, "c": 6.327}, "sites": [["Ni", "2a", 0, 0.2482, 0], ["Sb", "2a", 0, 0.0239, 0.3614], ["Te", "2a", 0, 0.4684, 0.6355]], "relaxed_in": "r²SCAN", "starting_structure": "a calculated one from the Alexandria database"}, "values": {"filled_shells": {"Ni 3d": {"electrons_per_atom": 8.9, "centre_eV": -2.43, "lower_mark_eV": -3.8, "upper_mark_eV": -1.4}, "Sb 5s": {"electrons_per_atom": 1.8, "centre_eV": -9.5, "lower_mark_eV": -11.8, "upper_mark_eV": -4.3}, "Sb 5p": {"electrons_per_atom": 3.2, "centre_eV": -3.6, "lower_mark_eV": -7.3, "upper_mark_eV": -1.3}, "Te 5s": {"electrons_per_atom": 1.9, "centre_eV": -12.04, "lower_mark_eV": -13.4, "upper_mark_eV": -6.9}, "Te 5p": {"electrons_per_atom": 4.2, "centre_eV": -3.88, "lower_mark_eV": -6.8, "upper_mark_eV": -1.2}}, "states_at_the_fermi_level_per_eV_per_atom": 0.58, "mean_states_per_eV_per_atom_in_ranges_from_the_fermi_level": {"−1.5 to 0 eV": 0.4, "−0.3 to 0 eV": 0.54, "0 to 0.3 eV": 0.52, "0 to 1.5 eV": 0.51}, "shares_at_the_fermi_level_percent": {"Ni 3d": 42, "Te 5p": 25, "Sb 5p": 21, "Sb 5s": 6, "Te 5s": 3, "the rest": 3}, "states_at_the_fermi_level_per_eV_per_atom_of_its_element": {"Ni 3d": 0.73, "Sb 5s": 0.1, "Sb 5p": 0.37, "Te 5s": 0.051, "Te 5p": 0.43}}, "ground_state": {"method": "r²SCAN", "program": "our DFT code", "energy_above_hull_meV_per_atom": 23, "magnetic_order": "none"}, "notes_on_the_results": {"notes": ["Within 1.5 eV of the Fermi level the density of states, per eV and atom and averaged over about 0.1 eV, is highest (0.62) at the lower end of that range. Within 1.5 eV of the Fermi level it is lowest (0.24) at −0.85 eV."]}, "run_times": {"this_property": ["Our DFT code, r²SCAN single point with density of states (6 atoms, 378 k-points, 2,431-point k-mesh for the density of states): 30 s on 16 vCPUs (AMD EPYC)."]}}